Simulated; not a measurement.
{"formula": "NaTlGeF6", "space_group": "P312", "property": "band gap", "method": {"name": "HSE06, without phonons or spin–orbit coupling, but for the values that name the coupling", "program": "dft", "known_error": "In our tests on ten halides of Tl or Pb, HSE06 without spin–orbit coupling missed the measured gap by 0.3 eV on average, either way."}, "notes": ["HSE06's band edges were sought on its k-mesh, at points where the ground state's bands lie at or near their edges, and where its own levels pointed to a narrower gap. So a place that symmetry doesn't fix is usually taken from those bands, and is only rough.", "The change that spin–orbit coupling makes to the gap is from HSE06 made self-consistent with it.", "In our tests on five halides of Tl or Pb, HSE06's gap with the coupling was 0.4 to 1.0 eV narrower than the measured one.", "Coordinates of k are in the reciprocal axes of the conventional cell."], "values": {"band_gap_eV": 6.27, "gap_type": "indirect", "valence_top_at": "near k = (0.33, 0.33, 0.19)", "conduction_bottom_at": "A", "least_direct_gap_eV": 6.42, "least_direct_gap_at": "A", "band_gap_with_spin_orbit_eV": 6.1, "least_direct_gap_with_spin_orbit_eV": 6.22}, "structure": {"cell": {"a": 5.599, "c": 5.691}, "sites": [["Na", "1a", 0, 0, 0], ["Tl", "1d", "1/3", "2/3", 0.5], ["Ge", "1e", "2/3", "1/3", 0], ["F", "6l", 0.3961, 0.0746, 0.8184]], "relaxed_in": "r²SCAN", "starting_structure": "a calculated one from the Alexandria database"}, "ground_state": {"method": "r²SCAN", "program": "dft", "energy_above_hull_meV_per_atom": 25, "band_gap_eV": 5.52, "band_gap_with_spin_orbit_eV": 5.33, "magnetic_order": "none"}, "run_times": {"this_property": ["HSE06 single point with band energies, 2 runs (9 atoms): 12 s (4×4×4 k-mesh, bands at 2 k-points) and 12 s (3×3×3 k-mesh, bands at 3 k-points) on 16 vCPUs.", "HSE06+SOC single point with band energies (9 atoms, 3×3×3 k-mesh, bands at 3 k-points): 3.3 min on 16 vCPUs (Intel Xeon).", "Together these used 59 vCPU-minutes."]}}